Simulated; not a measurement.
{"material": "amorphous TiO₂", "defect": "Ag in place of Ti", "method": "These results are calculated by density functional theory, in the hybrid HSE06 unless a key names another functional. The film is modelled by 6 periodic cells, with no surface, which were chosen from 8 for a low energy and a wide gap. First the learned potential PET-MAD-S 1.6 quenched them from the melt at about 50 K/ps, with springs to keep hot anions from pairing. r²SCAN then aged each by keeping whichever of over 100 local disturbances lowered it, and r²SCAN+rVV10 relaxed it to zero stress. Plain r²SCAN then relaxed its atoms once more. Each site is a random Ti atom of a cell. The film only relaxes about the defect, and isn't melted or annealed with it, so an impurity that was there during growth may be bonded otherwise. Our plane-wave PAW DFT code relaxed each charge at fixed volume and spin, first in r²SCAN (500 eV) from distorted starts and from the neighbouring charges' structures, and then in HSE06 (450 eV) from the best of those, at Γ. Spin–orbit coupling and zero-point motion are left out. Charged cells have Kumagai and Oba's correction, and vertical levels that of Gake et al., both in our own code, with the film's dielectric constants from perturbation theory in r²SCAN, at Γ in one to three of its cells.", "known_error": "In our tests, mostly on vacancies, H and main-group guests in oxides and nitrides, a site's thermodynamic level in HSE06 moved by 0.05 eV in VASP at the same structures (root mean square), by 0.2 in a cell four times as large, and by 0.2 with 60% more starts, which moved a mean of six sites by 0.1. Most hardly moved, and a few by 1 eV or more. Those starts moved HSE06's vertical levels by 0.4 eV, and formation energies in both HSE06 and r²SCAN by 0.2, apart from two sites in Si₃N₄. Where we compared them, HSE06's gaps of such cells lay from about 1.5 eV under measured ones (SiO₂ and AlN) to about 1 over (Nb₂O₅), so whether a level near an edge is in a real film's gap isn't settled.", "check_against_measurements": "In HSE06, eleven vertical levels in amorphous oxides were 0.9 eV from measured absorption, photoemission and detrapping energies (root mean square), which misses our bar of 0.6, though an absorption also has the attraction that these leave out. The error in a change was 1.2 eV, against 2.1 for predicting none. HSE06's thermodynamic levels in two silicate glasses failed against redox potentials in melts: under 80% of pairs were in order, and changes were worse than predicting none. A melt compensates each charge and these cells don't, and the errors follow the defect's charge, by about 1 eV for each unit.", "definitions": "A level is the Fermi level at which two relaxed charges are equal in energy, whatever barrier lies between them. A vertical level keeps the atoms of its first charge, and has no attraction between electron and hole. Each method's edges are its own highest filled and lowest empty levels of the same cell with nothing added. They can be tail states, and they and the film's own traps can lie on the miscoordinated atoms that a fast quench leaves. U is the level at which a charge gains an electron less that at which it loses one. It is given only at sites where every carrier is on or beside the defect, and the spin on the Ag changes in both steps with no bond between anions made or broken, so its mean needn't be the difference of the mean levels. A carrier counts as spread if under about half of it lies in a sphere of 15 atoms' volume. So small a cell can't hold a shallow, hydrogen-like state. A state with no unpaired electron is spin-restricted. Each method has its own state of each charge, which is the lowest that it found, except that one with a spread carrier has to be 0.7 eV lower to count, and one with a carrier trapped elsewhere 0.5 eV. Charges that weren't tried can be lower, as the film itself can trap further carriers. A bond is any contact within 0.45 Å of the covalent radii's sum that no third atom bridges at over 80°. Formation energies have the Fermi level at the method's own valence edge, and exchange atoms with fcc Ag and ω-Ti. They leave out what the glass itself gained, where undoing the defect shows a gain. If the Ag held all the change, its formal valence would be the charge plus 4.", "charges_tried": ["0", "−1", "−2", "−3"], "sites": 6, "levels": [{"charges": "0/−1", "above_valence_edge_in_hse06_ev": {"mean": 1.79, "standard_deviation": 0.3, "sites": 6}, "below_conduction_edge_in_hse06_ev": {"mean": 2.45, "standard_deviation": 0.32, "sites": 6}, "above_valence_edge_by_site_in_hse06_ev": [1.3, 1.89, 1.78, 1.62, 2.14, 2.01], "above_valence_edge_where_all_carriers_are_on_or_beside_the_defect_in_hse06_ev": {"mean": 1.79, "standard_deviation": 0.34, "sites": 5}, "above_valence_edge_in_r2scan_ev": {"mean": 0.83, "standard_deviation": 0.23, "sites": 6}, "notes_on_hse06": ["At 1 of the 6 sites the spin changes on the atoms beside the Ag, and hardly on the Ag itself.", "At 1 of the 6 sites a carrier lies mainly on the film's atoms beyond the defect's first neighbours at charge 0, in a trap that the film has anyway or that the defect made."]}, {"charges": "−1/−2", "above_valence_edge_in_hse06_ev": {"mean": 1.84, "standard_deviation": 0.21, "sites": 6}, "below_conduction_edge_in_hse06_ev": {"mean": 2.4, "standard_deviation": 0.19, "sites": 6}, "above_valence_edge_by_site_in_hse06_ev": [1.94, 1.67, 2.14, 1.96, 1.59, 1.75], "above_valence_edge_in_r2scan_ev": {"mean": 1.23, "standard_deviation": 0.12, "sites": 6}}, {"charges": "−2/−3", "above_valence_edge_in_hse06_ev": {"mean": 2.04, "standard_deviation": 0.08, "sites": 6}, "below_conduction_edge_in_hse06_ev": {"mean": 2.2, "standard_deviation": 0.07, "sites": 6}, "above_valence_edge_by_site_in_hse06_ev": [1.99, 2.12, 2.14, 1.94, 2.03, 2.0], "above_valence_edge_in_r2scan_ev": {"mean": 1.46, "standard_deviation": 0.1, "sites": 6}}, {"charges": "0/−2", "above_valence_edge_in_hse06_ev": {"mean": 1.82, "standard_deviation": 0.12, "sites": 6}, "below_conduction_edge_in_hse06_ev": {"mean": 2.42, "standard_deviation": 0.13, "sites": 6}, "above_valence_edge_by_site_in_hse06_ev": [1.62, 1.78, 1.96, 1.79, 1.87, 1.88], "above_valence_edge_where_all_carriers_are_on_or_beside_the_defect_in_hse06_ev": {"mean": 1.79, "standard_deviation": 0.1, "sites": 5}, "above_valence_edge_in_r2scan_ev": {"mean": 1.03, "standard_deviation": 0.08, "sites": 6}, "notes_on_hse06": ["At 1 of the 6 sites a carrier lies mainly on the film's atoms beyond the defect's first neighbours at charge 0, in a trap that the film has anyway or that the defect made."]}, {"charges": "−1/−3", "above_valence_edge_in_hse06_ev": {"mean": 1.94, "standard_deviation": 0.11, "sites": 6}, "below_conduction_edge_in_hse06_ev": {"mean": 2.3, "standard_deviation": 0.1, "sites": 6}, "above_valence_edge_by_site_in_hse06_ev": [1.97, 1.9, 2.14, 1.95, 1.81, 1.88], "above_valence_edge_in_r2scan_ev": {"mean": 1.35, "standard_deviation": 0.05, "sites": 6}}], "vertical_levels": [{"from_charge": "0", "to_charge": "−1", "above_valence_edge_in_hse06_ev": {"mean": 2.92, "standard_deviation": 0.27, "sites": 5}, "below_conduction_edge_in_hse06_ev": {"mean": 1.32, "standard_deviation": 0.26, "sites": 5}, "above_valence_edge_by_site_in_hse06_ev": [2.64, 3.25, null, 3.1, 2.66, 2.94], "notes_on_hse06": ["At 1 of the 6 sites there is no value, as a carrier lay away from the defect, the orbital nearest the gap wasn't the defect's, the changed state wasn't found on it, or a calculation failed. The mean leaves such sites out."]}, {"from_charge": "−1", "to_charge": "0", "above_valence_edge_in_hse06_ev": {"mean": 0.24, "standard_deviation": 0.21, "sites": 4}, "below_conduction_edge_in_hse06_ev": {"mean": 4.01, "standard_deviation": 0.21, "sites": 4}, "above_valence_edge_by_site_in_hse06_ev": [0.19, 0.05, 0.54, null, null, 0.19], "notes_on_hse06": ["At 2 of the 6 sites there is no value, as a carrier lay away from the defect, the orbital nearest the gap wasn't the defect's, the changed state wasn't found on it, or a calculation failed. The mean leaves such sites out."]}, {"from_charge": "−1", "to_charge": "−2", "above_valence_edge_in_hse06_ev": {"mean": 3.1, "standard_deviation": 0.3, "sites": 5}, "below_conduction_edge_in_hse06_ev": {"mean": 1.13, "standard_deviation": 0.27, "sites": 5}, "above_valence_edge_by_site_in_hse06_ev": [3.36, 3.44, null, 3.05, 2.73, 2.94], "notes_on_hse06": ["At 1 of the 6 sites there is no value, as a carrier lay away from the defect, the orbital nearest the gap wasn't the defect's, the changed state wasn't found on it, or a calculation failed. The mean leaves such sites out."]}, {"from_charge": "−2", "to_charge": "−1", "above_valence_edge_in_hse06_ev": {"mean": 0.64, "standard_deviation": 0.07, "sites": 6}, "below_conduction_edge_in_hse06_ev": {"mean": 3.61, "standard_deviation": 0.09, "sites": 6}, "above_valence_edge_by_site_in_hse06_ev": [0.65, 0.54, 0.71, 0.6, 0.6, 0.72]}, {"from_charge": "−2", "to_charge": "−3", "above_valence_edge_in_hse06_ev": {"mean": 3.16, "standard_deviation": 0.13, "sites": 6}, "below_conduction_edge_in_hse06_ev": {"mean": 1.08, "standard_deviation": 0.15, "sites": 6}, "above_valence_edge_by_site_in_hse06_ev": [3.13, 2.93, 3.29, 3.16, 3.24, 3.24]}, {"from_charge": "−3", "to_charge": "−2", "above_valence_edge_in_hse06_ev": {"mean": 0.89, "standard_deviation": 0.3, "sites": 6}, "below_conduction_edge_in_hse06_ev": {"mean": 3.35, "standard_deviation": 0.29, "sites": 6}, "above_valence_edge_by_site_in_hse06_ev": [0.96, 1.37, 0.67, 0.52, 0.84, 1.0]}], "u_by_charge_in_hse06_ev": {"−2": {"mean": 0.23, "standard_deviation": 0.22, "sites": 5}}, "states_in_hse06": [{"charge": "0", "sites_by_where_its_carriers_lie": {"on or beside the defect": 5, "some trapped elsewhere in the film": 1}, "sites_where_it_is_the_lowest_of_the_charges_tried_somewhere_in_the_gap": 6, "sites_by_unpaired_electrons": {"1": 6}, "sites_by_element_with_most_spin": {"Ag": 5, "O": 1}, "sites_with_a_new_bond_between_anions": {"O–O": 5}, "the_guests_spin_and_bonds_are_of": "the 5 of these sites with no carrier elsewhere", "spin_on_the_added_Ag_where_the_state_has_unpaired_electrons": {"mean": 0.41, "standard_deviation": 0.17, "sites": 5}, "bonds_of_the_added_Ag": {"O": {"mean_number": 5.2, "mean_length_angstrom": 2.19}}, "formation_energy_in_r2scan_ev": {"mean": 11.05, "standard_deviation": 0.29, "sites": 6}}, {"charge": "−1", "sites_by_where_its_carriers_lie": {"on or beside the defect": 6}, "sites_where_it_is_the_lowest_of_the_charges_tried_somewhere_in_the_gap": 3, "sites_by_unpaired_electrons": {"0": 6}, "sites_with_a_new_bond_between_anions": {"O–O": 1}, "bonds_of_the_added_Ag": {"O": {"mean_number": 5.3, "mean_length_angstrom": 2.15}}, "formation_energy_in_r2scan_ev": {"mean": 11.88, "standard_deviation": 0.25, "sites": 6}}, {"charge": "−2", "sites_by_where_its_carriers_lie": {"on or beside the defect": 6}, "sites_where_it_is_the_lowest_of_the_charges_tried_somewhere_in_the_gap": 4, "sites_by_unpaired_electrons": {"1": 6}, "sites_by_element_with_most_spin": {"Ag": 6}, "spin_on_the_added_Ag_where_the_state_has_unpaired_electrons": {"mean": 0.5, "standard_deviation": 0.02, "sites": 6}, "bonds_of_the_added_Ag": {"O": {"mean_number": 4.8, "mean_length_angstrom": 2.19}}, "formation_energy_in_r2scan_ev": {"mean": 13.11, "standard_deviation": 0.21, "sites": 6}}, {"charge": "−3", "sites_by_where_its_carriers_lie": {"on or beside the defect": 6}, "sites_where_it_is_the_lowest_of_the_charges_tried_somewhere_in_the_gap": 6, "sites_by_unpaired_electrons": {"0": 6}, "bonds_of_the_added_Ag": {"O": {"mean_number": 4.2, "mean_length_angstrom": 2.31}}, "formation_energy_in_r2scan_ev": {"mean": 14.57, "standard_deviation": 0.29, "sites": 6}}], "film": {"cells": 6, "atoms_in_a_cell": {"O": 72, "Ti": 36}, "atoms_of_all_its_cells_by_number_of_bonds_in_r2scan": {"O": {"2": 92, "3": 292, "4": 48}, "Ti": {"4": 3, "5": 57, "6": 137, "7": 19}}, "density_in_r2scan_rvv10_g_per_cm3": 3.85, "static_dielectric_constant_in_r2scan": 33.0, "electronic_dielectric_constant_in_r2scan": 5.6, "gap_in_hse06_ev": 4.24, "gap_in_r2scan_ev": 2.98, "cells_found_to_trap_one_hole_stably_with_nothing_added_in_hse06": "6 of 6", "level_of_that_hole_above_valence_edge_in_hse06_ev": {"mean": 1.12, "standard_deviation": 0.08, "sites": 6}, "cells_found_to_trap_one_electron_stably_with_nothing_added_in_hse06": "6 of 6", "level_of_that_electron_above_valence_edge_in_hse06_ev": {"mean": 3.54, "standard_deviation": 0.08, "sites": 6}}, "run_times": ["a batch of r²SCAN relaxations in our DFT code, 158 runs (108 atoms): 12 to 745 s each on 16 vCPUs (AMD EPYC, Intel Xeon).", "a batch of HSE06 relaxations in our DFT code, 42 runs (108 atoms): 41 to 1,958 s each on 16 vCPUs (AMD EPYC).", "a batch of HSE06 single points in our DFT code, 6 runs (108 atoms): 280 to 415 s each on 16 vCPUs (AMD EPYC)."]}